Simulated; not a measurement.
{"reaction": "ZnMe2(PMe3) → ZnMe2 + PMe3", "what": "Loss of PMe3 from dimethyl(trimethylphosphine)zinc as a neutral molecule, in the gas", "ligands": {"Me": "methyl", "PMe3": "trimethylphosphine"}, "about": "Each species is calculated as one uncharged molecule in vacuum, in its lowest form found, whatever its form in a real solid, liquid or vapour. Molecules are chosen to fill series, and some have never been made.", "series": ["Loss of L from ZnMe2L as a neutral molecule, in the gas", "Loss of PMe3 from Zn(PMe3)Z2 as a neutral molecule, in the gas"], "method": {"program": "The DFT code, in Gaussian basis sets, with all electrons and scalar relativity (X2C).", "structures": "Shapes, conformers and spins were searched with the learned potential OrbMol-v2. The lowest few of each spin were then relaxed in PBE0-D3(BJ), which also gave the harmonic vibrations. That used x2c-TZVPPall on C and H, and the energies' basis on other atoms.", "energies": "Single points on those structures, each with a search for lower electronic states, in x2c-TZVPPall (quadruple zeta from K on) with added diffuse functions, and with no counterpoise correction. Open shells are unrestricted, and so is a singlet where that lowers it. Each species has the spin that is lowest in ωB97M-V, which is the main method. ωB97M(2) is a double hybrid.", "CCSD(T)": "On restricted Hartree–Fock orbitals, in x2c-TZVPPall, plus MP2's change on going to x2c-QZVPPall with added diffuse functions. Hf to Hg instead have cc-pwCVTZ-PP and cc-pwCVQZ-PP, with core potentials. The valence is correlated, with any shells just under it, and the rest is frozen. It isn't extrapolated to a complete basis.", "thermal_terms": "An ideal gas at 1 bar, of rigid rotors with PBE0-D3(BJ)'s unscaled harmonic vibrations. The entropy of modes under about 100 cm⁻¹ is damped by Grimme's formula. Only one conformer counts, so entropies and free energies of floppy molecules are rough. All the methods share these terms, and the spin–orbit shift.", "charges_and_bond_orders": "Intrinsic charges and spin populations come from the DFT code's own form of intrinsic atomic orbitals, and bond orders are Wiberg–Mayer indices in similar orbitals.", "spin_orbit_coupling": "Only degenerate radicals' first-order lowering is counted, from their PBE0 orbitals, or for a free atom from the DFT code's built-in PBE atom."}, "check_against_measurements": "This reaction counts as unchecked, as the check had too few cases like it. On 25 measured binding enthalpies of neutral ligands (mostly CO on transition metals, and amines and ethers on group 13), ωB97M-V is off by a mean of 13 kJ/mol (12%), and misses the marks that were set beforehand.", "check_of_the_search": "Of 139 random reactions that were searched again, with 2.5 times the effort and other random starts, 0 of 263 species and 2 of 32 saddles came out over 4 kJ/mol lower. The largest fall in a barrier was 41 kJ/mol (13%). The reaction enthalpies moved by a mean of 0.1 kJ/mol (0.04%). That leaves out 1 whose repeat hadn't ended.", "products_less_reactants": {"enthalpy_at_298_K_kJ_per_mol": {"ωB97M-V": 24.1, "PBE0-D3(BJ)": 31.1, "r²SCAN-D4": 30.3, "ωB97M(2)": 25.6, "CCSD(T)": 27.3}, "agreement": "The 5 values agree on its sign. They span 7 kJ/mol, or 29% of ωB97M-V's.", "its_parts_kJ_per_mol": {"ωB97M-V electronic energy": 29.0, "spin–orbit shift": 0.0, "PBE0-D3(BJ) zero-point energy": -2.4, "heating to 298 K": -2.5}, "PBE0-D3(BJ)_entropy_at_298_K_J_per_mol_K": 121, "ωB97M-V_Gibbs_energy_at_1_bar_kJ_per_mol": {"298 K": -12, "500 K": -40, "700 K": -67}, "D3(BJ)_dispersion's_part_of_PBE0's_value_kJ_per_mol": 15.2}, "the_broken_bond_in_PBE0-D3(BJ)": {"ligand": "PMe3", "distances_Å": {"Zn–P": 2.676}, "bond_order": 0.12, "relaxed_force_constant_N_per_m": 18, "ligand's_intrinsic_charge_e": 0.05, "ligand's_Bader_charge_e": 0.12, "electronic_energy_to_part_the_unrelaxed_fragments_kJ_per_mol": 53, "their_relaxation_afterwards_kJ_per_mol": {"the rest": -14, "the ligand": -3}}, "ceilings_on_the_rate": {"method": "A rough ceiling, as no path was searched: the equilibrium constant, times the rate at which the two products would rejoin if every collision of hard spheres 5 Å across did so, and at most kT/h. A barrier to rejoining, a change of spin or the need to line up makes the real rate lower, perhaps by powers of ten. It's the forward rate alone, in the high-pressure limit, so a small molecule at a reactor's pressure can be far slower, and a surface far faster. The rates aren't checked against measurements, and an error of 10 kJ/mol changes one 8-fold at 300 °C. The methods share their entropies, whose error can be tenfold too, and isn't in the spread.", "200 °C": {"log10_of_the_rate_per_s": {"ωB97M-V": 13.0, "PBE0-D3(BJ)": 13.0, "r²SCAN-D4": 13.0, "ωB97M(2)": 13.0, "CCSD(T)": 13.0}, "spread_across_methods_in_powers_of_ten": 0.0, "at the cap that kT/h sets": ["ωB97M-V", "r²SCAN-D4", "ωB97M(2)", "CCSD(T)"]}, "300 °C": "In every method it's at the cap that kT/h sets, 10^13.1 per s, so the energies don't limit it.", "400 °C": "In every method it's at the cap that kT/h sets, 10^13.1 per s, so the energies don't limit it."}, "species": [{"species": "ZnMe2(PMe3)", "name": "dimethyl(trimethylphosphine)zinc", "formula": "C5H15PZn", "spin": "singlet", "starts_relaxed": {"by the learned potential": 40, "by DFT, until clearly higher": 4}, "in_PBE0-D3(BJ)": {"bonds_to_the_centre": [{"ligand": "Me", "count": 2, "distances_Å": {"Zn–C": 1.954}, "bond_order": 0.53, "relaxed_force_constant_N_per_m": 201, "ligand's_intrinsic_charge_e": -0.62}, {"ligand": "PMe3", "count": 1, "distances_Å": {"Zn–P": 2.676}, "bond_order": 0.12, "relaxed_force_constant_N_per_m": 18, "ligand's_intrinsic_charge_e": 0.05}], "angles_degrees": {"C–Zn–C": [159], "C–Zn–P": [96, 105]}, "centre's_charge_e": {"intrinsic": 1.22, "Bader": 0.81}, "dipole_moment_D": 4.21, "highest_filled_level_eV": -6.36, "orbital_gap_eV": 5.96, "zero_point_energy_kJ_per_mol": 482.4, "entropy_at_298_K_J_per_mol_K": 498, "strongest_harmonic_infrared_bands_[cm⁻¹,km/mol]": [[700, 132], [971, 56], [3023, 57], [3094, 48], [3114, 55]], "atoms_Å": "Zn 0.000 0.000 0.000; C -1.519 -0.286 1.196; H -1.646 0.561 1.877; H -1.416 -1.186 1.807; H -2.448 -0.377 0.625; C 1.724 -0.304 -0.882; H 1.585 -0.492 -1.952; H 2.261 -1.161 -0.469; H 2.385 0.565 -0.794; C 0.060 2.438 -2.922; P -0.506 2.343 -1.188; C -2.116 3.207 -1.258; C 0.555 3.598 -0.387; H -0.586 1.823 -3.550; H 0.054 3.463 -3.299; H 1.072 2.035 -2.985; H -2.029 4.196 -1.714; H -2.512 3.312 -0.247; H -2.823 2.609 -1.833; H 1.587 3.243 -0.380; H 0.511 4.559 -0.905; H 0.238 3.736 0.647"}}, {"species": "ZnMe2", "name": "dimethylzinc", "formula": "C2H6Zn", "spin": "singlet", "starts_relaxed": {"by the learned potential": 16, "by DFT, until clearly higher": 1}, "in_PBE0-D3(BJ)": {"bonds_to_the_centre": [{"ligand": "Me", "count": 2, "distances_Å": {"Zn–C": 1.926}, "bond_order": 0.55, "relaxed_force_constant_N_per_m": 230, "ligand's_intrinsic_charge_e": -0.59}], "angles_degrees": {"C–Zn–C": [180]}, "centre's_charge_e": {"intrinsic": 1.17, "Bader": 0.82}, "dipole_moment_D": 0.0, "highest_filled_level_eV": -7.19, "orbital_gap_eV": 6.86, "zero_point_energy_kJ_per_mol": 184.7, "entropy_at_298_K_J_per_mol_K": 304, "strongest_harmonic_infrared_bands_[cm⁻¹,km/mol]": [[620, 48], [718, 102], [1207, 9], [3038, 32], [3121, 50]], "atoms_Å": "Zn 0.000 0.000 0.000; C 0.203 0.789 -1.746; H 0.843 1.673 -1.708; H 0.653 0.083 -2.448; H -0.763 1.095 -2.156; C -0.202 -0.788 1.746; H -1.200 -0.601 2.151; H -0.056 -1.871 1.712; H 0.525 -0.378 2.451"}}, {"species": "PMe3", "name": "trimethylphosphine", "formula": "C3H9P", "smiles": "CP(C)C", "spin": "singlet"}], "run_times": ["search over shapes, conformers and spins, with the learned potential OrbMol-v2, 3 runs (9 to 22 atoms): 17 to 85 s each on 4 vCPUs (AMD EPYC, Intel Xeon).", "PBE0-D3(BJ) relaxations and vibrations, in the DFT code (22 atoms): 261 s on 8 vCPUs (AMD EPYC).", "single points in four functionals, with PBE0's charges and bond orders, in the DFT code (22 atoms): 151 s on 8 vCPUs (AMD EPYC).", "PBE0-D3(BJ) relaxations and vibrations, in the DFT code, 2 runs (9 to 13 atoms): 23 to 27 s each on 4 vCPUs (AMD EPYC).", "single points in four functionals, with PBE0's charges and bond orders, in the DFT code, 2 runs (9 to 13 atoms): 24 to 56 s each on 4 vCPUs (AMD EPYC).", "CCSD(T) in a triple-zeta basis, and MP2 in a quadruple-zeta one, in the DFT code (22 atoms): 354 s on 32 vCPUs (AMD EPYC).", "CCSD(T) in a triple-zeta basis, and MP2 in a quadruple-zeta one, in the DFT code (9 atoms): 18 s on 8 vCPUs (AMD EPYC).", "CCSD(T) in a triple-zeta basis, and MP2 in a quadruple-zeta one, in the DFT code (13 atoms): 18 s on 16 vCPUs (AMD EPYC).", "PBE0-D3(BJ) single points of the two unrelaxed fragments, in the DFT code (9 atoms): 9 s on 4 vCPUs (AMD EPYC)."]}